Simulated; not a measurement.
{"fragment": "Sc(Me-amd)Cp", "formula": "ScC9H14N2", "abbreviations": {"Me-amd": "N,N'-dimethylacetamidinate, C4H9N2", "Cp": "cyclopentadienyl, C5H5"}, "face": "Al₃Sc(111)", "about": "Part of a network of reactions for the thermal atomic layer deposition of Al3Sc on itself. The slab was cut from the crystal at rev-vdW-DF2's lattice (a = 4.094 Å), and is 7.3 Å thick, with its lowest 50% of atoms held and Al and Sc outermost. In rev-vdW-DF2 it had the lowest surface energy of 9 endings of 5 low-index faces that aren't polar, each in its smallest cell, at chemical potentials midway between those of the film's equilibria with its two neighbouring solids. In rev-vdW-DF2's tests of this slab with Cl, CO and an adatom, a finer k-mesh than the energies' moved an energy of adsorption by up to 0.03 eV (2.3%), a wider cell (where the site was the same) by 0.04 eV (2.8%), and more held layers by 0.11 eV (7.6%), where the percentages are of those energies' mean size.", "method": "Plane-wave PAW DFT. rev-vdW-DF2 made the structures and vibrations, from starts that learned potentials proposed, and r²SCAN+rVV10, optB88-vdW and RPBE are single points on those structures. optB88-vdW is close kin to rev-vdW-DF2, so their agreement shows little, and RPBE has no dispersion, so it binds large fragments too weakly. A star marks what is adsorbed. Each fragment is alone in its cell on a clean face, where a film that grows is crowded and rough. Energies are electronic, with no zero-point energy unless they say so. The slab is Al84Sc28, with its lowest 56 atoms held, in a cell of 2.03 nm² by 25 Å, with a dipole correction. Its k-mesh is 2×2 shifted for structures and 2×2 shifted for energies, which are extrapolated from a Gaussian smearing of 0.2 eV. Each energy had a search for lower electronic states. rev-vdW-DF2's also tested for a magnet, and the other methods have spin only where it found one. Free molecules and solids were relaxed in rev-vdW-DF2 too, in cells and meshes of their own, and each method has one cutoff for them and the slab. Atoms count as bonded within 1.22 times the sum of their covalent radii plus 0.1 Å, and hollows of different stacking aren't told apart. Wavenumbers are with the slab held still, so by the reduced mass the stretch of a bond to one of its atoms is too low, by up to about half where that atom is much the lighter.", "search": "The learned potential PET-MAD relaxed 112 starts, which were made by docking it at random sites. It then tried 96 changes to the lowest. Another learned potential relaxed 144 more starts. DFT relaxed 4 of the proposed structures.", "known_errors": ["Against 9 binding energies of H, O and small molecules on Ru, Rh and Ir, derived from measurements, the mean absolute error was 0.33 eV (29% of the mean size) in rev-vdW-DF2, 0.49 (43%) in r²SCAN+rVV10, 0.33 (29%) in optB88-vdW and 0.29 (25%) in RPBE. In rev-vdW-DF2, all of them were too strong. RPBE's error is mostly that of NH₃ and two alkanes, which it binds too weakly or not at all. In rev-vdW-DF2, 7 differences between them of over 0.2 eV (0.61 on average) were 25% off, and 100% had the right sign. So rev-vdW-DF2 missed our pass mark (0.2 eV and 25%, with differences under 50% off and 85% right in sign). Trends between faces are barely tested. No measured case had a halogen, a precursor or a large ligand, or was on Mo or a compound.", "In all 26 whole reactions that were checked against tabulated enthalpies (of metal halides, carbonyls and RuO₄), all four methods put the way from the gaseous precursor to the film too far uphill, by a mean 1.6 to 1.9 eV a molecule (47% to 57% of the mean size). Their spread doesn't show this error, and how it's shared among the steps is unknown.", "A random 75 early fragments were searched again, about three times as hard and from another seed. In rev-vdW-DF2 that found a state over 0.1 eV lower (3% of a mean formation energy) in 6 of them, by at most 0.8 eV. The larger ones among them had had about 50 to 65 starts on PET-MAD, where later ones have 112."], "formation_energy_eV": {"reaction": "Sc(solid) + 9 CH4(g) + 2 NH3(g) → Sc(Me-amd)(Cp)* + 14 H2(g)", "rev-vdW-DF2": 5.7, "r²SCAN+rVV10": 6.77, "optB88-vdW": 5.42, "RPBE": 8.86, "range": "3.44 eV, 51% of their mean size (1.35 eV without RPBE)", "signs": "agree"}, "in_rev-vdW-DF2": {"bonded": "Sc to 3 Al and 1 Sc; N to 1 Sc", "bonds_to_the_slab_Å": {"Sc1–Al(s)": [2.83, 2.98, 3.16], "Sc1–Sc(s)": [3.5], "N6–Sc(s)": [2.35]}, "own_bonds_Å": {"Sc1–N6": 2.31, "C2–N6": 1.48, "Sc1–C7": 2.65, "N6–C7": 1.38, "C7–C8": 1.5, "Sc1–N12": 2.2, "C7–N12": 1.31, "N12–C13": 1.45, "Sc1–C17": 2.49, "Sc1–C19": 2.51, "C17–C19": 1.42, "Sc1–C21": 2.5, "C19–C21": 1.42, "Sc1–C23": 2.47, "C21–C23": 1.42, "Sc1–C25": 2.46, "C17–C25": 1.42, "C23–C25": 1.42}, "bader_charge_e": 0.27, "bader_charges_e": {"Sc1": 1.61, "C2": 0.3, "N6": -1.22, "C7": 0.96, "C8": 0.0, "N12": -1.24, "C13": 0.34, "C17": -0.15, "C19": -0.16, "C21": -0.16, "C23": -0.15, "C25": -0.14}, "work_function_eV": {"clean": 4.43, "with_it": 3.8}, "d_band_centre_of_the_bonded_atoms_when_clean_eV": 1.96, "largest_move_of_a_slab_atom_Å": 0.32, "wavenumbers_cm-1": "30 39 46 52 74 84 93 99 103 136 157 169 199 206 224 235 264 277 304 344 348 365 513 537 590 603 605 762 766 776 782 826 830 864 873 934 986 996 1002 1018 1035 1047 1075 1086 1102 1119 1129 1141 1235 1302 1345 1351 1353 1386 1399 1405 1419 1419 1421 1433 1434 1439 1447 1535 2890 2895 2936 2945 2947 2989 3002 3007 3046 3048 3116 3123 3132 3141", "structure_Å": "Sc1 0.00 0.00 2.28; C2 1.61 -2.91 3.10; H3 1.62 -2.71 4.18; H4 1.62 -4.01 2.95; H5 2.55 -2.53 2.68; N6 0.48 -2.25 2.42; C7 -0.75 -2.44 3.01; C8 -1.06 -3.66 3.82; H9 -0.76 -3.52 4.87; H10 -0.53 -4.54 3.42; H11 -2.14 -3.87 3.81; N12 -1.57 -1.42 2.87; C13 -2.91 -1.43 3.42; H14 -3.41 -0.49 3.16; H15 -2.89 -1.52 4.53; H16 -3.52 -2.25 3.02; C17 1.85 0.79 3.75; H18 2.85 0.41 3.59; C19 1.30 1.96 3.17; H20 1.85 2.67 2.55; C21 -0.04 2.10 3.62; H22 -0.72 2.91 3.35; C23 -0.32 1.02 4.50; H24 -1.25 0.85 5.02; C25 0.85 0.21 4.58; H26 0.96 -0.69 5.18; Sc(s) 0.68 -2.67 0.12; Al(s) 1.32 0.11 -0.22; Al(s) -1.54 -0.82 -0.14; Al(s) -0.95 1.97 0.00"}, "run_times": ["a search for a fragment's poses with the learned potential PET-MAD (138 atoms): 1,707 s on 16 vCPUs (AMD EPYC).", "relaxations with a learned potential, and not DFT (138 atoms): 45 s on one shared H100.", "rev-vdW-DF2 relaxation of a slab, 5 runs (112 to 138 atoms): 53 to 984 s each on 16 vCPUs (AMD EPYC).", "rev-vdW-DF2 single point on a slab, with a search for lower electronic states, 3 runs (112 to 138 atoms): 30 to 324 s each on 16 vCPUs (AMD EPYC).", "r²SCAN+rVV10 single point on a slab, with a search for lower electronic states, 2 runs (112 to 138 atoms): 126 to 154 s each on 16 vCPUs (AMD EPYC).", "optB88-vdW single point on a slab, with a search for lower electronic states, 2 runs (112 to 138 atoms): 43 to 44 s each on 16 vCPUs (AMD EPYC).", "RPBE single point on a slab, with a search for lower electronic states, 2 runs (112 to 138 atoms): 31 to 47 s each on 16 vCPUs (AMD EPYC).", "rev-vdW-DF2 force constants of an adsorbate by finite differences in the DFT code, 5 runs (138 atoms): 639 to 834 s each on 16 vCPUs (AMD EPYC)."]}